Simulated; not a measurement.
{"material": "amorphous SiO₂/largely crystalline HfO₂ with an oxide layer of Li, at 10.9×10¹⁴ cations/cm²", "family": "thinner and thicker dipole layers between amorphous silica and largely crystalline hafnia", "design": {"dopant": "Li", "codopant": null, "share": 50, "cations": 12}, "added_cations_1e14_per_cm2": {"Li": 10.88}, "method": "Learned potentials made this structure. NEP89 quenched the two films, and PET-MAD relaxed them, and then, with every mass set to 25 u, melted the middle of the stack at 5000 K, held it at 3200 K for 4.5 ps, cooled it to 1400 K in 9 ps and then to 100 K, and relaxed it. r²SCAN at 500 eV (PAW, Γ point, dipole correction) then relaxed it for up to 12 steps, towards 0.12 eV/Å. Atoms tagged 0 stayed where the potentials put them, and those tagged 2 moved as one body. The undoped stacks' and crystalline oxides' values were calculated beforehand in the DFT code, with the same PAW files. A threshold shift is the vacuum step of a blank, which is the same stack with a layer of HfO₂, less this stack's. The blank's layer has as many cations as this one. What HSE06 adds to the blank is taken from a blank with eight. No cell was tested for whether bonds still join the silica to the hafnia.", "check_against_measurements": "At this dose the method failed its check. With La, Al and Y, mean shifts from the blank were 0.37 V off, where predicting no shift gives 0.29, though the three came out in the measured order. From the stack with no layer, which wasn't the check's zero, they were 0.20 V off. The measured values were interpolated or scaled from other doses, and the other elements and quantities are unchecked at this one. No measured shift was compared for Li.", "limits": "There is no silicon channel, gate metal or fixed charge, and the layer was put at the interface by hand. The potentials have no explicit long-range electrostatics. PET-MAD's energies favour large dipoles more than r²SCAN's do, so it probably exaggerates differences between layers. The slab's free faces can set its gap. The melt's height is fixed by an assumed volume for each oxide, which the added thickness mostly repeats.", "note": "This is one small glass. Its step scatters from glass to glass by 0.6 to 1.2 V, depending on the layer, so only the mean of many is a prediction. A state's shares are as the DFT code divides it among the atoms, and another division would give other shares.", "zero_of_the_shifts": "The blank only adds HfO₂ to HfO₂, which should shift nothing, yet its vacuum step lies 0.41 ± 0.05 V from that of the stack with no layer, for an unknown cause. So the zero of these shifts is unsure by about that much, and those from the blank were mostly more negative than the measured ones.", "threshold_shift_of_all_cells_V": {"mean": -1.073, "standard_error": 0.085, "cells": 125, "mean_from_the_stack_with_no_layer": -0.671}, "r2SCAN": {"vacuum_step_hafnia_less_silica_eV": -0.392, "slab_gap_eV": 4.507, "highest_filled_state_shares": {"O": 0.95, "Si": 0.0, "Hf": 0.05, "Li": 0.0}, "lowest_empty_state_shares": {"O": 0.4, "Si": 0.01, "Hf": 0.58, "Li": 0.0}, "threshold_shift_V": -0.893, "largest_force_left_eV_per_angstrom": 0.093, "dopants": {"Li": {"effective_coordination_number": 3.06, "oxygen_bond_angstrom": 1.96, "share_of_its_oxygens_on_Si": 0.67, "share_of_its_oxygens_on_Hf": 0.67}}, "Si_O_Si_bridges": 38, "oxygens_on_one_Si": 20, "O_O_bonds": 0}, "structure_from_the_learned_potentials": {"cell_angstrom": [10.5, 10.5, 28.0], "elements": "O O Si Si Si Si O Si O O O Si O O O O O O O O Si Si Si Si O O O O O O O Si O O O O O O Si O Si O O O Si Si Si Si O O Si Si Si O O O Si O O O O O O Si Si Si O O O O O O Hf O O O Hf O Hf O O Hf Hf O Hf O O O O Hf O Hf Hf O O O O O O O O O O O O O O O O Hf O O Hf Hf O Hf O O O O Hf Hf Hf O Hf Hf Hf Hf O O O O O O Hf O O O O Hf Hf O O Hf Li O O Li Li Li Li Li O Li Li O Li O Li Li Li O", "tags": "010000111110011101010010010000100010011011011011111011111011000100110000112111222221222122211122112221212111111212222112121212211211222112112121111111111111111111", "positions_angstrom": [[1.488, 1.186, 7.09], [3.826, 1.262, 10.335], [5.208, 3.607, 6.434], [2.001, 6.512, 8.655], [0.108, 1.765, 7.785], [2.524, 10.424, 6.864], [0.188, 3.82, 11.25], [8.913, 0.271, 12.502], [4.002, 7.473, 14.28], [2.461, 9.791, 11.466], [6.418, 2.195, 12.187], [10.142, 4.735, 8.084], [2.964, 9.984, 8.383], [8.224, 10.421, 11.02], [4.927, 9.351, 9.873], [7.842, 0.387, 13.69], [0.076, 7.246, 5.291], [1.82, 9.388, 14.638], [6.92, 10.474, 6.303], [5.811, 9.667, 12.31], [5.449, 0.636, 6.637], [6.545, 5.991, 6.576], [6.562, 3.756, 11.835], [3.738, 6.014, 6.299], [5.057, 3.62, 8.051], [6.48, 3.821, 10.184], [7.717, 6.801, 5.82], [5.443, 2.107, 5.957], [2.614, 6.814, 5.466], [1.752, 9.341, 5.932], [2.43, 7.013, 10.134], [5.653, 4.68, 9.114], [9.348, 0.839, 7.275], [1.266, 7.563, 7.659], [9.963, 8.678, 10.122], [9.539, 5.99, 7.264], [3.376, 6.123, 7.884], [4.748, 7.439, 11.539], [9.353, 4.77, 10.968], [9.103, 8.836, 6.405], [5.74, 8.675, 11.077], [0.188, 1.75, 9.45], [10.342, 3.314, 7.304], [9.648, 1.679, 12.071], [7.43, 6.148, 15.163], [9.23, 7.217, 6.22], [2.956, 0.791, 11.71], [6.082, 9.623, 17.829], [4.469, 5.32, 10.011], [9.123, 4.553, 9.361], [0.306, 2.208, 11.046], [4.172, 0.146, 9.262], [3.71, 6.322, 10.989], [9.818, 6.158, 11.547], [9.701, 9.1, 15.405], [3.003, 5.687, 12.287], [0.296, 8.899, 14.231], [7.96, 9.428, 8.5], [1.712, 1.833, 11.677], [7.209, 8.121, 10.594], [6.523, 4.466, 6.008], [3.907, 4.44, 5.871], [3.986, 0.092, 6.117], [8.441, 9.087, 10.024], [1.427, 7.761, 6.042], [8.323, 10.082, 7.073], [5.56, 4.696, 12.657], [3.84, 1.078, 13.005], [5.176, 6.732, 6.109], [1.083, 5.178, 8.695], [6.45, 5.825, 8.226], [5.37, 0.556, 8.256], [0.804, 1.579, 18.508], [5.976, 5.339, 15.257], [7.675, 4.248, 20.887], [0.368, 0.73, 16.799], [3.542, 8.95, 15.659], [9.349, 5.559, 18.96], [7.676, 8.029, 22.266], [0.68, 6.782, 20.685], [4.175, 4.254, 20.897], [5.926, 5.365, 21.17], [4.173, 8.032, 22.272], [9.184, 8.105, 18.662], [5.926, 0.121, 21.179], [0.675, 4.253, 20.896], [9.425, 1.483, 22.659], [4.235, 4.83, 17.322], [2.424, 1.488, 22.666], [4.175, 2.784, 22.29], [5.925, 1.485, 22.656], [0.484, 6.915, 18.523], [7.676, 6.796, 18.626], [3.571, 7.554, 17.02], [2.425, 9.18, 22.703], [2.425, 3.933, 22.709], [5.947, 8.052, 18.32], [2.373, 0.386, 19.114], [9.422, 3.928, 22.708], [0.678, 9.507, 20.886], [4.168, 1.535, 20.703], [5.986, 0.163, 19.091], [2.424, 6.738, 22.65], [0.902, 8.586, 17.659], [7.674, 1.53, 20.701], [0.611, 5.801, 16.783], [4.576, 10.128, 17.242], [6.043, 5.576, 19.058], [7.912, 6.245, 16.728], [5.896, 3.599, 16.612], [10.383, 3.4, 15.249], [4.163, 6.783, 20.686], [9.687, 9.661, 17.386], [0.677, 8.03, 22.271], [5.927, 9.176, 22.698], [2.425, 0.126, 21.184], [7.675, 9.503, 20.88], [7.804, 3.403, 17.087], [7.327, 7.489, 14.313], [4.173, 9.507, 20.887], [9.502, 4.36, 16.673], [0.675, 2.783, 22.291], [4.139, 1.232, 18.531], [9.426, 6.733, 22.638], [4.208, 5.517, 14.022], [9.425, 5.364, 21.17], [2.425, 5.37, 21.175], [4.3, 6.491, 18.481], [5.623, 2.302, 15.178], [5.928, 3.93, 22.709], [0.417, 3.468, 17.926], [5.51, 2.611, 18.26], [5.923, 6.736, 22.637], [0.677, 1.535, 20.704], [7.675, 2.781, 22.287], [2.341, 5.721, 18.883], [9.623, 0.445, 19.016], [9.424, 9.174, 22.696], [8.699, 5.247, 14.662], [2.256, 4.37, 17.061], [9.427, 0.12, 21.179], [2.791, 4.689, 15.11], [7.673, 6.777, 20.683], [5.715, 0.89, 13.723], [7.316, 2.142, 18.899], [2.754, 2.452, 17.581], [5.143, 9.795, 14.833], [1.314, 9.246, 10.053], [9.176, 3.636, 13.785], [5.756, 8.352, 13.791], [1.104, 5.498, 12.086], [6.706, 1.153, 10.676], [10.132, 9.749, 12.924], [0.576, 6.057, 14.918], [10.422, 7.889, 11.737], [8.167, 4.198, 11.961], [8.979, 6.661, 13.249], [0.352, 7.39, 13.658], [3.188, 8.646, 12.753], [7.81, 9.3, 15.048], [0.572, 1.728, 15.302], [7.468, 9.763, 17.008]]}, "structure_after_r2SCAN": {"cell_angstrom": [10.5, 10.5, 28.0], "elements": "O O Si Si Si Si O Si O O O Si O O O O O O O O Si Si Si Si O O O O O O O Si O O O O O O Si O Si O O O Si Si Si Si O O Si Si Si O O O Si O O O O O O Si Si Si O O O O O O Hf O O O Hf O Hf O O Hf Hf O Hf O O O O Hf O Hf Hf O O O O O O O O O O O O O O O O Hf O O Hf Hf O Hf O O O O Hf Hf Hf O Hf Hf Hf Hf O O O O O O Hf O O O O Hf Hf O O Hf Li O O Li Li Li Li Li O Li Li O Li O Li Li Li O", "tags": "010000111110011101010010010000100010011011011011111011111011000100110000112111222221222122211122112221212111111212222112121212211211222112112121111111111111111111", "positions_angstrom": [[1.488, 1.186, 7.09], [3.931, 1.24, 10.378], [5.208, 3.607, 6.434], [2.001, 6.512, 8.655], [0.108, 1.765, 7.785], [2.524, 10.424, 6.864], [0.232, 3.766, 11.233], [9.051, 0.143, 12.474], [4.136, 7.402, 14.229], [2.526, 9.793, 11.474], [6.484, 2.105, 12.145], [10.142, 4.735, 8.084], [2.964, 9.984, 8.383], [8.366, 10.31, 11.006], [4.904, 9.287, 9.792], [7.967, 0.265, 13.65], [0.076, 7.246, 5.291], [1.996, 9.259, 14.505], [6.92, 10.474, 6.303], [5.912, 9.729, 12.132], [5.449, 0.636, 6.637], [6.545, 5.991, 6.576], [6.634, 3.661, 11.779], [3.738, 6.014, 6.299], [5.057, 3.62, 8.051], [6.514, 3.833, 10.154], [7.717, 6.801, 5.82], [5.443, 2.107, 5.957], [2.614, 6.814, 5.466], [1.752, 9.341, 5.932], [2.444, 7.01, 10.137], [5.653, 4.68, 9.114], [9.348, 0.839, 7.275], [1.266, 7.563, 7.659], [10.009, 8.548, 10.012], [9.539, 5.99, 7.264], [3.376, 6.123, 7.884], [4.809, 7.415, 11.512], [9.395, 4.701, 10.954], [9.103, 8.836, 6.405], [5.764, 8.641, 10.979], [0.23, 1.719, 9.444], [10.342, 3.314, 7.304], [9.801, 1.554, 12.09], [7.568, 6.055, 15.067], [9.23, 7.217, 6.22], [3.047, 0.783, 11.741], [6.33, 9.522, 17.718], [4.458, 5.299, 10.003], [9.134, 4.528, 9.351], [0.396, 2.162, 11.041], [4.172, 0.146, 9.262], [3.732, 6.316, 10.986], [9.831, 6.097, 11.536], [9.894, 8.926, 15.308], [3.065, 5.673, 12.294], [0.475, 8.74, 14.135], [7.96, 9.428, 8.5], [1.826, 1.849, 11.655], [7.23, 8.065, 10.515], [6.523, 4.466, 6.008], [3.907, 4.44, 5.871], [3.986, 0.092, 6.117], [8.495, 9.004, 9.978], [1.427, 7.761, 6.042], [8.323, 10.082, 7.073], [5.65, 4.606, 12.619], [3.925, 1.068, 13.045], [5.176, 6.732, 6.109], [1.083, 5.178, 8.695], [6.45, 5.825, 8.226], [5.37, 0.556, 8.256], [1.072, 1.494, 18.376], [6.104, 5.294, 15.222], [7.954, 4.154, 20.764], [0.647, 0.638, 16.659], [3.709, 8.86, 15.615], [9.625, 5.493, 18.838], [7.955, 7.935, 22.143], [0.959, 6.688, 20.562], [4.454, 4.16, 20.774], [6.205, 5.27, 21.048], [4.453, 7.938, 22.149], [9.464, 8.03, 18.534], [6.205, 0.026, 21.056], [0.955, 4.159, 20.774], [9.704, 1.389, 22.536], [4.477, 4.72, 17.255], [2.704, 1.394, 22.544], [4.454, 2.69, 22.167], [6.205, 1.391, 22.534], [0.744, 6.847, 18.41], [7.957, 6.708, 18.512], [3.822, 7.449, 16.94], [2.705, 9.086, 22.58], [2.704, 3.838, 22.587], [6.21, 7.958, 18.22], [2.639, 0.282, 18.992], [9.701, 3.834, 22.585], [0.957, 9.413, 20.764], [4.447, 1.441, 20.581], [6.26, 0.07, 18.969], [2.703, 6.644, 22.527], [1.182, 8.511, 17.504], [7.953, 1.436, 20.578], [0.86, 5.728, 16.678], [4.818, 10.016, 17.147], [6.334, 5.474, 18.923], [8.143, 6.18, 16.6], [6.156, 3.536, 16.59], [10.57, 3.319, 15.062], [4.442, 6.689, 20.563], [9.954, 9.578, 17.261], [0.956, 7.936, 22.148], [6.207, 9.082, 22.575], [2.705, 0.032, 21.061], [7.955, 9.409, 20.757], [8.075, 3.336, 16.988], [7.479, 7.396, 14.209], [4.453, 9.413, 20.764], [9.732, 4.317, 16.471], [0.954, 2.689, 22.168], [4.398, 1.136, 18.43], [9.706, 6.639, 22.516], [4.361, 5.455, 13.978], [9.704, 5.27, 21.048], [2.704, 5.276, 21.052], [4.583, 6.394, 18.384], [5.802, 2.236, 15.167], [6.208, 3.836, 22.586], [0.656, 3.372, 17.759], [5.782, 2.514, 18.197], [6.203, 6.642, 22.514], [0.956, 1.441, 20.581], [7.954, 2.687, 22.164], [2.598, 5.634, 18.782], [9.888, 0.365, 18.879], [9.703, 9.079, 22.574], [8.758, 5.081, 14.536], [2.486, 4.293, 17.044], [9.706, 0.026, 21.057], [2.911, 4.703, 15.07], [7.953, 6.682, 20.56], [5.829, 0.846, 13.717], [7.616, 1.938, 18.743], [3.009, 2.372, 17.523], [5.284, 9.7, 14.73], [1.371, 9.216, 10.059], [9.31, 3.495, 13.657], [5.89, 8.284, 13.665], [1.129, 5.573, 12.178], [6.647, 0.758, 10.905], [10.239, 9.552, 12.838], [1.347, 5.981, 14.875], [10.422, 7.814, 11.647], [8.238, 4.062, 11.918], [9.227, 6.504, 13.294], [0.612, 7.225, 13.57], [3.058, 8.599, 12.828], [8.005, 9.17, 14.972], [0.819, 1.688, 15.174], [7.705, 9.673, 16.888]]}, "run_times": ["melt and quench of 2 cells with the learned potential PET-MAD, 64 runs (162 atoms): 2,382 to 5,534 s each on 4 vCPUs (AMD EPYC, Intel Xeon).", "r²SCAN relaxation, 125 runs (162 atoms): 84 to 815 s each on 16 vCPUs (AMD EPYC, Intel Xeon).", "HSE06 single point, 4 runs (162 atoms): 413 to 590 s each on 16 vCPUs (AMD EPYC)."]}